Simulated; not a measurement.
{"material": "Pm-3n Nb₃Pt(100) on P6/mmm YB₂(10-11)", "family": "joints between two conductors", "design": {"substrate": "YB2", "film": "Nb3Pt", "fit": 1}, "method": "One abrupt interface between two stoichiometric slabs in vacuum, at 0 K, with the film strained to the substrate. Indices are on the axes of each space group's standard setting. Each crystal was relaxed beforehand in r²SCAN+rVV10 in VASP. The learned potential PET-MAD ranked its faces and endings, and with D3 chose the arrangement, and but for magnetic metals and some other magnets set the film's thinning and inner displacements and each slab's far face, which DFT holds as they are. r²SCAN+rVV10 in our DFT code (PAW, 480 eV, dipole correction) relaxed up to 6 Å on each side of the interface, and the same atoms of each slab alone, for up to three pairs of endings. The values are those of the pair with the highest work of separation less the cost of its two cuts, which is the potential's less what the bare slabs gain in DFT.", "check_against_measurements": {"summary": "The works were compared with published values for 30 pairs. The 6 pairs of solid elements, whose values rest on estimated surface energies, were 0.27 J/m² off (root mean square), but the 24 of a metal on a carbide, nitride or boride, mostly measured as liquid drops and then raised by 28% (the median by which the solid metals' calculated surface energies exceed their liquids' measured surface tensions), were 1.3 J/m² too high on average, and their differences hardly beat predicting none (1.15 against 1.26 J/m²). The work functions of 41 faces, nearly all of elements, were 0.31 eV off, and 0.11 eV too low on average. Works between other compounds, and the distance, are unchecked. About a fifth of the library was added after this comparison: most of its magnets, ordered alloys and semimetals, every crystal of over 24 atoms, and those with Pr, Nd or a noble gas.", "properties": {"work of separation": {"bar": "missed, with an error in a change of 1.18 J/m², against a bar of 0.45 and 1.44 for predicting no change", "least_change_taken_as_resolved": "1.45 J/m²"}, "contact potential": {"bar": "missed, with an error in a change of 0.41 eV, against a bar of 0.30 and 0.82 for predicting no change", "least_change_taken_as_resolved": "0.45 eV"}}}, "warnings": ["Nothing tests how far the two crystals would react in time, or whether this interface could be grown. Other faces, endings or oxygen contents can give very different values."], "caution": "Some of these results are doubtful; see the notes after them.", "substrate": {"formula": "YB2", "space_group": "P6/mmm", "lattice_lengths_A": [3.296, 3.296, 3.86], "face": "(10-11)", "cells_in_the_ending": 1, "outer_planes_before_relaxing": "B, Y at 0.4 Å, B at 0.8 Å, B at 2.3 Å", "on_the_relaxed_bare_face": "each element's outermost atom lies at a depth of 0.0 Å for Y and 0.0 Å for B", "bare_work_function_eV": 3.32}, "film": {"formula": "Nb3Pt", "space_group": "Pm-3n", "lattice_lengths_A": [5.159, 5.159, 5.159], "face": "(100)", "cells_in_the_ending": 1, "outer_planes_before_relaxing": "Nb₂Pt, Nb at 1.3 Å, Nb₂Pt at 2.6 Å", "on_the_relaxed_bare_face": "each element's outermost atom lies at a depth of 0.0 Å for Nb and 0.1 Å for Pt", "note": "The lattice lengths are the unstrained crystal's, and the bare levels the strained film's.", "bare_work_function_eV": 4.45}, "fit": "3 cells of Nb₃Pt(100) on 5 of YB₂(10-11), with [010] along [2-1-1-3], in 79.1 Å² and 150 atoms; the film is strained by +1.0% and −1.9% in the plane and +0.6% along its normal", "values": {"work_of_separation_J_per_m2": 3.5, "shortest_distance_across_A": 2.11, "contact_potential_eV": 1.13}, "standard_errors": {}, "definitions": {"work_of_separation_J_per_m2": "The energy to part the interface into two relaxed slabs, with the film still strained.", "shortest_distance_across_A": "The shortest distance between an atom of the substrate and one of the film.", "contact_potential_eV": "The film's work function less the substrate's, on the bare faces that join."}, "search": ["the learned potential PET-MAD, with D3's dispersion, relaxed 32 placings of 2 pairs of endings, and has a work of separation of 4.00 J/m² for this one", "YB₂ ends, before relaxing and in one cell of its face, in B, Y at 0.4 Å, B at 0.8 Å, B at 2.3 Å", "Nb₃Pt ends, before relaxing and in one cell of its face, in Nb₂Pt, Nb at 1.3 Å, Nb₂Pt at 2.6 Å"], "other_endings": ["in the same DFT with Nb₃Pt ending in Nb, Nb₂Pt at 1.3 Å, Nb at 2.6 Å, which ranks 0.40 J/m² behind: contact potential +0.54 eV and work of separation 3.12 J/m², with a bare work function of 3.86 eV for Nb₃Pt and Nb–B nearest across (its joined cell's furthest atom, of Nb, moved 1.82 Å; less sure, for a rearranged joined cell and the start of a reaction or of mixing)"], "bonding": "shortest distance across 2.11 Å (Pt–B, the film's atom first); contacts within 1.17 times their covalent radii and 0.7 Å of both atoms' shortest: Pt–B 5.1 per nm² at 2.11–2.54 Å, Nb–B 17.7 per nm² at 2.26–2.80 Å, Pt–Y 3.8 per nm² at 2.69–2.94 Å, Nb–Y 6.3 per nm² at 3.19–3.50 Å", "structure": {"cell_A": [[1.648, 4.801, 0.0], [-14.831, 4.801, 0.0], [0.0, 0.0, 38.4]], "symbols": "B Y B B Y B B Y B B Y B B Y B B Y B B Y B B Y B B Y B B Y B B Y B B Y B B Y B B Y B B Y B B Y B B Y B B Y B B Y B B Y B B Y B B Y B B Y B B Y B B Y B B Y B B Y B B Y B B Y B B Y B Nb Nb Nb Pt Nb Nb Nb Pt Nb Nb Nb Pt Nb Nb Nb Pt Nb Nb Nb Pt Nb Nb Nb Pt Nb Nb Nb Pt Nb Nb Nb Pt Nb Nb Nb Pt Nb Nb Nb Pt Nb Nb Nb Pt Nb Nb Nb Pt Nb Nb Nb Pt Nb Nb Nb Pt Nb Nb Nb Pt", "substrate_atoms": 90, "positions_from_the_learned_potential_A": [[-11.53, 7.97, 6.59], [-9.89, 5.84, 6.55], [-9.89, 8.52, 7.06], [-11.54, 4.96, 8.6], [-11.54, 7.6, 9.03], [-9.89, 5.49, 9.32], [-9.89, 6.62, 10.9], [-11.54, 4.51, 11.28], [-11.54, 7.19, 11.66], [-11.54, 8.32, 13.19], [-9.89, 6.21, 13.57], [-11.55, 4.1, 13.97], [-11.52, 5.26, 15.51], [-11.52, 7.93, 15.96], [-9.81, 5.82, 16.22], [-9.61, 7.11, 17.85], [-11.38, 5.07, 18.19], [-10.82, 7.57, 18.96], [-8.24, 7.97, 6.59], [-6.59, 5.84, 6.55], [-8.24, 3.72, 7.06], [-8.24, 4.96, 8.6], [-8.24, 7.6, 9.03], [-6.59, 5.49, 9.32], [-6.59, 6.62, 10.9], [-8.24, 4.51, 11.28], [-8.24, 7.19, 11.66], [-9.89, 3.52, 13.19], [-6.59, 6.21, 13.57], [-8.23, 4.1, 13.94], [-8.21, 5.26, 15.46], [-8.2, 7.95, 15.83], [-6.53, 5.78, 16.18], [-6.47, 6.96, 17.66], [-8.14, 4.94, 18.13], [-7.93, 7.52, 18.33], [-6.59, 3.17, 6.59], [-3.3, 5.84, 6.55], [-4.94, 3.72, 7.06], [-4.94, 4.96, 8.6], [-6.59, 2.79, 9.03], [-3.3, 5.49, 9.32], [-4.94, 1.82, 10.9], [-4.94, 4.51, 11.28], [-6.59, 2.39, 11.66], [-6.59, 3.52, 13.19], [-3.3, 6.21, 13.57], [-4.94, 4.09, 13.93], [-4.93, 5.21, 15.45], [-6.56, 3.11, 15.8], [-3.32, 5.74, 16.2], [-4.98, 2.06, 17.7], [-5.01, 4.78, 18.22], [-6.52, 2.56, 18.34], [0.0, 3.17, 6.59], [-13.18, 5.84, 6.55], [-13.18, 8.52, 7.06], [0.0, 0.15, 8.6], [-0.0, 2.79, 9.03], [-13.18, 5.49, 9.32], [-13.18, 6.62, 10.9], [-13.18, 9.31, 11.28], [0.0, 2.39, 11.66], [-0.0, 3.52, 13.19], [-13.18, 6.21, 13.57], [-13.19, 8.88, 13.97], [-0.03, 0.38, 15.49], [-0.06, 3.07, 15.87], [-13.23, 5.78, 16.29], [-13.48, 6.83, 17.67], [1.56, 4.76, 18.24], [-0.17, 2.57, 18.62], [-3.29, 3.17, 6.59], [-1.65, 1.04, 6.55], [-1.65, 3.72, 7.06], [-1.65, 4.96, 8.6], [-3.3, 2.79, 9.03], [-1.65, 0.69, 9.32], [-1.65, 1.82, 10.9], [-1.65, 4.51, 11.28], [-3.3, 2.39, 11.66], [-3.3, 3.52, 13.19], [-1.65, 1.41, 13.57], [-1.66, 4.08, 13.94], [-1.67, 5.19, 15.46], [-3.32, 3.07, 15.85], [-1.69, 0.92, 16.25], [-1.78, 1.98, 17.8], [-1.76, 4.71, 18.11], [-3.43, 2.53, 18.44], [-5.73, 4.49, 31.85], [-6.11, 7.29, 30.64], [-3.68, 6.5, 30.64], [-8.2, 5.29, 30.75], [-5.73, 4.49, 29.42], [-7.78, 6.5, 28.18], [-8.61, 4.1, 28.17], [-4.9, 6.9, 28.12], [-5.72, 4.5, 26.82], [-6.13, 7.29, 25.57], [-3.66, 6.49, 25.57], [-8.2, 5.3, 25.57], [-5.69, 4.51, 24.18], [-7.74, 6.43, 23.04], [-8.62, 4.01, 23.06], [-6.51, 2.14, 22.84], [-5.78, 4.6, 21.52], [-6.23, 7.2, 20.19], [-5.12, 1.96, 20.19], [-8.42, 5.13, 20.77], [-0.79, 2.89, 31.85], [-1.17, 5.69, 30.64], [1.26, 4.9, 30.64], [-3.26, 3.69, 30.75], [-0.78, 2.89, 29.42], [-2.84, 4.9, 28.18], [-3.67, 2.5, 28.17], [0.04, 5.3, 28.12], [-0.78, 2.9, 26.82], [-1.18, 5.69, 25.57], [1.28, 4.89, 25.57], [-3.25, 3.7, 25.57], [-0.77, 2.89, 24.07], [-2.81, 5.01, 22.88], [-3.64, 2.62, 22.97], [-0.04, 5.33, 23.13], [-0.3, 3.85, 20.86], [-2.21, 1.65, 20.23], [0.07, 1.32, 21.31], [-3.29, 4.08, 20.45], [-10.67, 6.09, 31.85], [-11.05, 8.89, 30.64], [-8.62, 8.1, 30.64], [-13.14, 6.89, 30.75], [-10.67, 6.09, 29.42], [-12.73, 8.1, 28.18], [-13.55, 5.7, 28.17], [-9.84, 8.5, 28.12], [-10.67, 6.1, 26.82], [-11.07, 8.89, 25.57], [-8.6, 8.09, 25.57], [-13.14, 6.9, 25.57], [-10.65, 6.08, 24.22], [-12.81, 7.99, 22.89], [-13.35, 5.51, 23.32], [-9.77, 8.37, 22.99], [-10.9, 6.02, 21.49], [-11.31, 8.9, 20.72], [-8.81, 7.85, 20.41], [-12.9, 6.98, 19.7]], "relaxed_positions_A": [[-11.53, 7.97, 6.59], [-9.89, 5.84, 6.55], [-9.89, 8.52, 7.06], [-11.54, 4.96, 8.6], [-11.54, 7.6, 9.03], [-9.89, 5.49, 9.32], [-9.89, 6.62, 10.9], [-11.54, 4.51, 11.28], [-11.54, 7.19, 11.66], [-11.54, 8.32, 13.19], [-9.89, 6.21, 13.57], [-11.54, 4.09, 13.96], [-11.53, 5.23, 15.5], [-11.51, 7.9, 15.99], [-9.81, 5.79, 16.23], [-9.62, 7.07, 17.82], [-11.37, 5.05, 18.18], [-10.84, 7.59, 18.91], [-8.24, 7.97, 6.59], [-6.59, 5.84, 6.55], [-8.24, 3.72, 7.06], [-8.24, 4.96, 8.6], [-8.24, 7.6, 9.03], [-6.59, 5.49, 9.32], [-6.59, 6.62, 10.9], [-8.24, 4.51, 11.28], [-8.24, 7.19, 11.66], [-9.89, 3.52, 13.19], [-6.59, 6.21, 13.57], [-8.23, 4.09, 13.94], [-8.21, 5.23, 15.45], [-8.2, 7.94, 15.82], [-6.54, 5.76, 16.2], [-6.47, 6.92, 17.68], [-8.13, 4.91, 18.13], [-7.96, 7.52, 18.32], [-6.59, 3.17, 6.59], [-3.3, 5.84, 6.55], [-4.94, 3.72, 7.06], [-4.94, 4.96, 8.6], [-6.59, 2.79, 9.03], [-3.3, 5.49, 9.32], [-4.94, 1.82, 10.9], [-4.94, 4.51, 11.28], [-6.59, 2.39, 11.66], [-6.59, 3.52, 13.19], [-3.3, 6.21, 13.57], [-4.93, 4.08, 13.94], [-4.93, 5.2, 15.45], [-6.56, 3.1, 15.8], [-3.32, 5.72, 16.21], [-4.98, 2.01, 17.71], [-5.01, 4.74, 18.2], [-6.53, 2.53, 18.35], [0.0, 3.17, 6.59], [-13.18, 5.84, 6.55], [-13.18, 8.52, 7.06], [0.0, 0.15, 8.6], [-0.0, 2.79, 9.03], [-13.18, 5.49, 9.32], [-13.18, 6.62, 10.9], [-13.18, 9.31, 11.28], [0.0, 2.39, 11.66], [0.0, 3.52, 13.19], [-13.18, 6.21, 13.57], [-13.18, 8.88, 13.96], [-0.02, 0.37, 15.48], [-0.05, 3.07, 15.86], [-13.23, 5.75, 16.26], [-13.49, 6.79, 17.64], [1.56, 4.73, 18.23], [-0.16, 2.54, 18.59], [-3.29, 3.17, 6.59], [-1.65, 1.04, 6.55], [-1.65, 3.72, 7.06], [-1.65, 4.96, 8.6], [-3.3, 2.79, 9.03], [-1.65, 0.69, 9.32], [-1.65, 1.82, 10.9], [-1.65, 4.51, 11.28], [-3.3, 2.39, 11.66], [-3.3, 3.52, 13.19], [-1.65, 1.41, 13.57], [-1.65, 4.08, 13.94], [-1.66, 5.18, 15.46], [-3.31, 3.07, 15.85], [-1.7, 0.91, 16.25], [-1.76, 1.96, 17.78], [-1.75, 4.68, 18.15], [-3.43, 2.51, 18.46], [-5.74, 4.47, 31.87], [-6.12, 7.26, 30.67], [-3.69, 6.47, 30.67], [-8.21, 5.27, 30.77], [-5.74, 4.47, 29.44], [-7.8, 6.47, 28.2], [-8.62, 4.07, 28.19], [-4.91, 6.87, 28.14], [-5.74, 4.47, 26.84], [-6.14, 7.27, 25.6], [-3.67, 6.47, 25.6], [-8.21, 5.27, 25.59], [-5.71, 4.49, 24.2], [-7.77, 6.38, 23.02], [-8.65, 3.97, 23.11], [-6.54, 2.1, 22.87], [-5.82, 4.54, 21.54], [-6.25, 7.15, 20.2], [-5.15, 1.9, 20.18], [-8.48, 5.07, 20.79], [-0.8, 2.87, 31.87], [-1.18, 5.66, 30.67], [1.25, 4.87, 30.67], [-3.27, 3.67, 30.77], [-0.8, 2.87, 29.44], [-2.85, 4.87, 28.2], [-3.68, 2.47, 28.19], [0.03, 5.27, 28.14], [-0.79, 2.87, 26.84], [-1.2, 5.67, 25.6], [1.27, 4.87, 25.6], [-3.27, 3.67, 25.59], [-0.79, 2.91, 24.07], [-2.83, 4.93, 22.96], [-3.67, 2.53, 22.98], [-0.02, 5.36, 23.16], [-0.26, 3.94, 20.86], [-2.07, 1.75, 20.16], [0.12, 1.33, 21.31], [-3.39, 4.03, 20.5], [-10.69, 6.07, 31.87], [-11.07, 8.86, 30.67], [-8.64, 8.07, 30.67], [-13.16, 6.87, 30.77], [-10.68, 6.07, 29.44], [-12.74, 8.07, 28.2], [-13.57, 5.67, 28.19], [-9.86, 8.47, 28.14], [-10.68, 6.07, 26.84], [-11.08, 8.87, 25.6], [-8.62, 8.07, 25.6], [-13.15, 6.87, 25.59], [-10.66, 6.03, 24.24], [-12.84, 8.0, 22.91], [-13.38, 5.5, 23.33], [-9.82, 8.3, 23.03], [-10.97, 5.96, 21.54], [-11.32, 8.86, 20.72], [-8.84, 7.81, 20.4], [-12.89, 6.97, 19.66]], "largest_force_eV_per_A": 0.048}, "notes_on_the_results": {"warnings": ["The joined cell has rearranged, moving an atom of Nb in Nb₃Pt by 1.6 Å, and another search could end elsewhere.", "The crystals have begun to react or mix, and the values include that. These atoms have lost at least half of their shortest bonds to their own crystal, and are bonded to the other: 1 B of YB₂ (from B to Nb)."]}, "run_times": ["structure search with the learned potential PET-MAD and D3 (150 atoms): 468 s on 16 vCPUs (AMD EPYC).", "r²SCAN+rVV10 relaxation of a slab in our DFT code, 5 runs (60 to 150 atoms): 84 to 1,194 s each on 16 vCPUs (AMD EPYC, Intel Xeon).", "r²SCAN+rVV10 single point of a slab in our DFT code, 5 runs (60 to 150 atoms): 37 to 235 s each on 16 vCPUs (AMD EPYC, Intel Xeon)."]}